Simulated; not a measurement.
{"material": "amorphous Cu₅₈Si₂₈P₁₄", "family": "amorphous metals", "design": {"base": "Cu", "second": "P", "second_percent": 14, "third": "Si", "third_percent": 28, "fourth": null, "fourth_percent": 0}, "nominal_atomic_percent": {"Cu": 58.0, "P": 14.0, "Si": 28.0}, "method": "One cell of this glass, which learned potentials quenched from the melt and DFT then relaxed. One cell's values scatter about the glass's. So fast a quench leaves more disorder than a real glass has, and the composition may really crystallise or unmix. VASP then calculated the cells in r²SCAN at one k-point, without spin. A cell counts as relaxed if no force is over 0.15 eV/Å. A learned potential proposes how the ions follow a strain, and directions in which it slides are pinned. That can leave one cell's modulus a fifth too high. The moduli are Voigt's averages, an upper bound. Neighbours are counted within the mean of their solid-angle shells (but within 0.4 Å of the sum of their covalent radii for a pair of B or P with B, Si, P or Ge), and their means are over the atoms. The mean bond length is over all those pairs. The check against measurements used each kind of bond's median instead, and not this mean. The formation energy is from the elements' crystals and molecules, whose runs had their own cutoff and k-meshes, with no correction.", "check_against_measurements": {"summary": "Against measurements on amorphous metals, this method's mean error, and its root-mean-square error in a change, were: density 3% high and 9% (31 cases); Young's modulus 9% low and 17% (58 cases, and 2 with no value). Over amorphous materials of all sorts, they were 1% high and 2% for 50 bond lengths, and 1% high and 13% for 53 coordination numbers. No formation energy or thermal conductivity was compared. Magnetisations were compared almost only for alloys rich in Fe, Co and Ni. The spins start parallel, so a dilute alloy can keep a moment here and really be no ferromagnet, as Co₄₅Y₅₅ did, with 0.12 T.", "properties": {"density": {"bar": "missed, with an error in a change of 9%, against a bar of 5.5% and 80% for predicting no change", "least_change_taken_as_resolved": "10%"}, "Young's modulus": {"bar": "missed, with an error in a change of 17% (20% among films), against a bar of 11% and 81% for predicting no change", "least_change_taken_as_resolved": "22%"}}}, "atoms_in_the_cell": {"Cu": 58, "P": 14, "Si": 28}, "density_g_per_cm3": 5.486, "youngs_modulus_gpa": null, "mean_coordination": 9.16, "mean_bond_length_angstrom": 2.565, "formation_energy_ev_per_atom": 0.089, "bulk_modulus_gpa": null, "shear_modulus_gpa": null, "failures": [], "structure_from_the_learned_potential": {"cubic_cell_side_angstrom": 11.677, "positions_angstrom": {"Cu": [[10.122, 0.18, 10.211], [10.517, 8.474, 10.497], [7.326, 7.963, 1.674], [2.848, 6.713, 5.951], [5.715, 8.608, 4.729], [4.346, 6.245, 9.777], [1.33, 11.197, 3.938], [10.445, 7.116, 8.446], [8.652, 9.91, 5.017], [8.52, 10.781, 7.464], [3.243, 10.883, 2.025], [7.873, 8.365, 10.833], [8.252, 7.357, 4.894], [0.3, 1.235, 5.65], [10.082, 4.682, 7.307], [0.624, 0.351, 8.084], [0.176, 5.875, 10.182], [3.416, 7.895, 0.901], [1.134, 6.882, 0.891], [3.874, 5.139, 4.003], [6.657, 1.014, 7.317], [8.078, 4.798, 8.734], [2.464, 2.681, 5.041], [2.514, 10.668, 8.966], [6.206, 6.299, 8.002], [4.417, 2.641, 3.397], [6.027, 8.576, 9.189], [6.23, 3.666, 7.447], [9.914, 2.896, 5.344], [5.515, 6.211, 5.519], [5.218, 5.402, 0.356], [3.02, 11.025, 5.978], [10.393, 7.202, 1.312], [2.299, 6.852, 3.161], [3.633, 8.668, 10.001], [3.871, 2.706, 7.324], [0.081, 5.487, 2.606], [1.132, 8.325, 9.132], [4.899, 0.989, 5.637], [5.333, 9.578, 1.568], [10.882, 8.735, 4.836], [7.076, 8.75, 6.794], [8.432, 1.536, 11.337], [7.17, 2.703, 5.307], [9.389, 8.809, 2.953], [8.436, 4.02, 11.089], [1.835, 8.773, 4.776], [6.995, 11.55, 1.253], [1.5, 9.307, 11.381], [8.681, 0.736, 5.518], [0.552, 10.393, 6.213], [8.711, 0.169, 3.094], [7.025, 6.165, 10.506], [5.052, 7.005, 2.465], [2.098, 6.035, 8.323], [6.896, 2.4, 9.573], [4.968, 10.795, 3.895], [0.535, 7.903, 6.805]], "P": [[8.594, 1.038, 8.745], [1.047, 10.197, 1.748], [4.854, 11.568, 0.214], [0.483, 4.27, 8.216], [10.36, 6.698, 5.88], [10.642, 5.065, 0.488], [0.152, 2.154, 1.755], [0.219, 10.546, 9.907], [5.344, 3.422, 1.474], [6.849, 6.15, 3.51], [2.279, 6.909, 10.634], [2.647, 1.519, 9.036], [9.276, 9.091, 0.689], [3.293, 0.711, 3.938]], "Si": [[0.662, 5.537, 6.348], [8.582, 2.847, 7.336], [9.728, 2.935, 1.178], [9.335, 11.358, 0.759], [7.183, 9.982, 3.102], [6.625, 10.883, 5.643], [4.91, 10.594, 9.791], [6.717, 3.883, 3.226], [0.362, 8.263, 2.814], [8.732, 2.584, 3.361], [1.578, 4.829, 4.277], [1.478, 2.439, 7.284], [8.586, 8.75, 8.64], [5.761, 4.371, 9.719], [6.121, 1.809, 0.048], [5.595, 7.772, 11.55], [4.831, 8.019, 7.037], [8.422, 6.712, 7.272], [4.187, 5.202, 7.415], [9.414, 6.169, 10.469], [4.993, 3.659, 5.442], [2.62, 8.988, 7.171], [10.616, 11.202, 4.629], [11.122, 0.067, 2.246], [0.072, 2.996, 3.896], [4.303, 0.322, 7.93], [3.68, 8.767, 3.292], [10.858, 9.647, 8.026]]}}, "structure_relaxed_by_dft": {"cubic_cell_side_angstrom": 11.408, "positions_angstrom": {"Cu": [[9.978, 0.347, 10.156], [10.441, 8.354, 10.43], [7.128, 7.669, 1.552], [2.785, 6.538, 5.685], [5.688, 8.494, 4.532], [4.397, 6.287, 9.166], [1.167, 10.957, 3.917], [10.438, 6.904, 8.419], [8.373, 9.681, 4.862], [7.046, 10.52, 8.129], [3.081, 10.559, 1.712], [7.875, 7.967, 10.543], [8.121, 7.14, 4.897], [0.412, 1.251, 5.608], [9.937, 4.381, 7.024], [0.64, 0.367, 8.062], [0.386, 5.542, 10.047], [3.392, 7.708, 0.927], [1.015, 6.956, 0.745], [3.707, 4.836, 3.697], [6.222, 1.195, 7.121], [7.97, 4.656, 8.49], [2.529, 2.654, 4.911], [2.513, 10.488, 9.087], [6.229, 6.184, 7.535], [4.372, 2.45, 3.092], [5.991, 8.378, 8.936], [6.25, 3.705, 7.041], [9.618, 2.32, 5.123], [5.345, 6.074, 5.107], [4.549, 5.361, 0.02], [2.985, 10.706, 5.686], [9.953, 6.927, 1.166], [2.219, 6.677, 3.058], [3.641, 8.486, 9.87], [3.967, 2.654, 7.235], [0.035, 5.433, 2.499], [1.266, 8.07, 9.116], [4.673, 1.064, 5.292], [5.228, 9.358, 1.483], [10.563, 8.577, 4.872], [6.976, 8.557, 6.62], [8.103, 1.473, 11.103], [7.06, 2.421, 4.947], [9.128, 8.409, 2.931], [8.392, 3.867, 10.755], [1.742, 8.612, 4.658], [6.639, 0.102, 1.34], [1.73, 9.356, 11.293], [8.369, 0.429, 6.089], [0.558, 10.167, 6.193], [8.342, 0.415, 3.409], [6.778, 5.873, 10.236], [4.918, 6.766, 2.567], [2.092, 5.915, 8.103], [6.812, 2.446, 9.255], [4.801, 10.594, 3.66], [0.602, 7.677, 6.703]], "P": [[8.383, 0.879, 8.622], [0.863, 9.864, 1.881], [4.618, 0.007, 0.087], [0.496, 4.111, 8.142], [10.154, 6.448, 5.763], [10.481, 4.848, 0.427], [0.264, 1.992, 1.706], [0.294, 10.419, 9.932], [5.14, 3.596, 1.312], [6.961, 6.125, 3.293], [2.502, 6.477, 10.51], [2.669, 1.575, 8.943], [8.979, 8.924, 0.736], [3.079, 0.691, 3.592]], "Si": [[0.681, 5.338, 6.251], [8.42, 2.658, 7.153], [9.649, 2.769, 1.0], [8.915, 11.148, 0.957], [7.092, 9.818, 2.904], [6.365, 10.677, 5.477], [4.961, 10.432, 9.441], [6.618, 3.944, 2.987], [0.153, 7.931, 2.845], [8.625, 2.735, 3.101], [1.484, 4.692, 4.167], [1.556, 2.406, 7.189], [8.567, 8.728, 8.441], [5.402, 4.209, 9.266], [5.82, 1.924, 11.344], [5.534, 7.634, 11.191], [4.742, 7.835, 6.791], [8.441, 6.63, 7.258], [4.139, 5.066, 7.073], [9.244, 5.969, 10.191], [4.949, 3.518, 5.144], [2.616, 8.844, 7.096], [10.277, 11.078, 4.793], [10.735, 0.072, 2.367], [11.369, 2.953, 3.761], [4.041, 0.268, 7.621], [3.567, 8.584, 3.217], [10.806, 9.396, 8.05]]}}, "notes_on_the_results": {"why_null": "Values of youngs_modulus_gpa, bulk_modulus_gpa and shear_modulus_gpa that aren't known to be sound are left out."}, "run_times": ["melt and quench on the learned potential PET-MAD-S 1.6, 6 runs (100 atoms): 6,979 to 8,510 s each on 4 vCPUs (AMD EPYC).", "r²SCAN relaxation in VASP, 6 runs (100 atoms): 983 to 3,368 s each on 16 vCPUs (AMD EPYC, Intel Xeon).", "r²SCAN elastic constants in VASP, 5 runs (100 atoms): 1,424 to 2,049 s each on 16 vCPUs (AMD EPYC, Intel Xeon).", "r²SCAN elastic constants in VASP, with no result: 1,378 s on 16 vCPUs (AMD EPYC)."]}